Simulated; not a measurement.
{"formula": "Cu5Mg4Te3O18", "space_group": "C2/c", "property": "magnetic ground state among collinear orders", "method": {"name": "r²SCAN+U (U = 3 eV on Cu)", "program": "dft", "known_error": "It can choose the wrong order, or give one to a crystal that really has none, and on three antiferromagnets of divalent Cu in our tests, r²SCAN with a U made the strongest coupling 1.3 to 1.9 times the measured one. Its competing phases and elements may have used any of our builds. Put on one zero, their energies agreed within 0.13 meV per atom in nine of ten, but about one magnetic run in fifty ended in another state."}, "notes": ["The moments are spins alone, and a site's is that within a sphere whose radius is about 0.4 of its atom's shortest bond.", "A label such as Cu1 counts that element's sites, in the structure's order.", "The values with spin–orbit coupling rest on a further run, with no atom moved and the spins started along c. All the others leave it out.", "In our tests on ten oxides and oxychlorides of divalent Cu, the gap in r²SCAN with a U missed measured ones by 0.4 eV on average, and was from 1.0 too narrow to 0.4 too wide."], "caution": "Some of these results are doubtful; see the notes after them.", "structure": {"cell": {"a": 14.903, "b": 8.835, "c": 10.229, "beta": 96.98}, "sites": [["Cu", "4e", 0, 0.1694, 0.25], ["Cu", "8f", 0.1514, 0.167, 0.7635], ["Cu", "8f", 0.1654, 0.303, 0.05], ["Mg", "8f", 0.0168, 0.3417, 0.5255], ["Mg", "8f", 0.2014, 0.1359, 0.4211], ["Te", "4a", 0, 0, 0], ["Te", "8f", 0.1559, 0.4925, 0.2961], ["O", "8f", 0.07, 0.1572, 0.4235], ["O", "8f", 0.0717, 0.1672, 0.9467], ["O", "8f", 0.0722, 0.501, 0.4217], ["O", "8f", 0.0763, 0.0089, 0.6636], ["O", "8f", 0.0943, 0.3332, 0.1925], ["O", "8f", 0.1007, 0.35, 0.6857], ["O", "8f", 0.2182, 0.3331, 0.884], ["O", "8f", 0.2306, 0.3516, 0.4016], ["O", "8f", 0.2472, 0.4701, 0.1691]], "relaxed_in": "r²SCAN+U (U = 3 eV on Cu)", "starting_structure": "a calculated one from the Materials Project"}, "values": {"magnetic_order": "antiferromagnetic", "kind_of_order_is_decided_in_this_method": false, "net_moment_μB_per_formula_unit": 0.0, "site_moments_μB": {"Cu1": [0.73, -0.73], "Cu2": [0.71, -0.71], "Cu3": [0.7, -0.7], "O1": [0.05, -0.05], "O2": [0.05, -0.05], "O4": [0.04, -0.04], "O5": [0.08, -0.08], "O6": [0.07, -0.07], "O7": [0.13, -0.13]}, "with_spin_orbit": {"sizes_of_spin_moments_μB": {"Cu": 0.71}}, "without_it_on_the_same_k_points": {"sizes_of_spin_moments_μB": {"Cu": 0.71}}, "list_of_orders": [{"order": "the ground state's order (spins opposed in all of the Cu3–Cu3 pairs at 2.98 Å, half of the Cu2–Cu3 pairs at 3.15 Å, none of the Cu1–Cu3 pairs at 3.59 Å and all of the Cu1–Cu2 pairs at 3.72 Å)", "energy_meV_per_magnetic_atom": -3.8}, {"order": "spins opposed in none of the Cu3–Cu3 pairs at 2.98 Å, none of the Cu2–Cu3 pairs at 3.15 Å, none of the Cu1–Cu3 pairs at 3.59 Å and all of the Cu1–Cu2 pairs at 3.72 Å", "energy_meV_per_magnetic_atom": -3.8}, {"order": "spins opposed in none of the Cu3–Cu3 pairs at 2.98 Å, half of the Cu2–Cu3 pairs at 3.15 Å, half of the Cu1–Cu3 pairs at 3.59 Å and all of the Cu1–Cu2 pairs at 3.72 Å", "energy_meV_per_magnetic_atom": -3.6}, {"order": "parallel spins", "energy_meV_per_magnetic_atom": 0}]}, "ground_state": {"method": "r²SCAN+U", "program": "dft", "energy_above_hull_meV_per_atom": 42}, "notes_on_the_results": {"notes": ["By their coarse meshes of k-points, the list's energies can be several meV off.", "The magnetic order is undecided, since the lowest states are too close to rank with confidence. One of them has a net moment of 1.0 μB per formula unit, and the values are for another. Spins are opposed in all of the Cu3–Cu3 pairs at 2.98 Å and in half of the Cu2–Cu3 pairs at 3.15 Å.", "This is the lowest state found from 77 collinear starts. The list's distances and energies, per Cu, are from rougher runs with fewer k-points, on the structure relaxed from parallel spins. With the full k-points, and relaxed only where that promised a gain, this state lies 3.8 meV per Cu below parallel spins. Relaxing this order promised next to no gain, so its structure is the one to which the parallel start relaxed. The list leaves out further states, from −3.5 up.", "The electrons with a U may settle in several states, and this is the lowest that a search found in this cell."]}}